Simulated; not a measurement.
{"formula": "LuBiCl6", "space_group": "C2", "property": "lattice thermal conductivity", "of": {"temperature_K": 300}, "method": {"name": "the phonons' Boltzmann equation with three-phonon, four-phonon and isotope scattering, and wave-like tunnelling between branches, on forces from r²SCAN+rVV10", "program": "The DFT code, phono3py 4.13 and FourPhonon 1.3, with our own scripts for the force constants", "known_error": "Our test against measurement left out runs that failed such a check."}, "notes": ["The crystal is taken as perfectly ordered, and any mixing of its elements on one kind of site, as in a solid solution, would usually lower the conductivity, and greatly if their masses differ widely.", "An element's sites are numbered in the order in which the structure lists them.", "Wavevectors q are in the reciprocal axes of the conventional cell. After ≡ comes the shortest equivalent one.", "The vibrations are calculated without spin–orbit coupling, which can shift them with such heavy atoms.", "The remaining notes are on the crystal's structure and ground state.", "Without spin–orbit coupling, the gap in r²SCAN+rVV10 of a compound of Pb, Bi or Po can be far wider than the real one, as it is in PbTe and Bi₂Te₃.", "With spin–orbit coupling a gap in r²SCAN+rVV10 is usually too narrow, so it needn't be nearer the real one than the gap without."], "caution": "Some of these results are doubtful; see the notes after them.", "structure": {"cell": {"a": 6.815, "b": 11.796, "c": 6.314, "beta": 110.92}, "sites": [["Lu", "2a", 0, 0, 0], ["Bi", "2a", 0, 0.6678, 0], ["Cl", "4c", 0.2274, 0.8414, 0.2543], ["Cl", "4c", 0.2332, 0.0051, 0.7546], ["Cl", "4c", 0.2467, 0.1542, 0.2491]], "relaxed_in": "r²SCAN+rVV10", "starting_structure": "a guess, made by putting other elements into another crystal's structure, and relaxing or resizing it with learned potentials"}, "values": {"conductivity_W_per_m_K": null}, "ground_state": {"method": "r²SCAN+rVV10", "program": "dft", "energy_above_hull_meV_per_atom": 13, "magnetic_order": "none"}, "notes_on_the_results": {"notes": ["The conductivity isn't settled, since much of the heat would pass by tunnelling between modes, which this method overestimates in a crystal of weakly bound layers, chains or molecules.", "The solution itself came to 0.54 W/(m K), as a mean over directions. That and the figures below may be far off, and count as no values. The force constants were fitted to the forces in 178 randomly displaced supercells, with Born charges found by perturbation theory with r²SCAN.", "By direction, the solution came to 0.67 W/(m K) along a, 0.64 along b and 0.35 along c, and its principal values are 0.32, 0.64 and 0.67. The lowest lies 4° from the normal to a and b. The lowest isn't settled, since much of it is tunnelling between modes, which this method overestimates across weakly bound layers or chains.", "The heat capacity is 1.33 MJ/(m³ K). In displacements as large as classical thermal motion's, the cubic forces are 22% of the harmonic ones. The strongest bonds set that figure, which says little of a loosely held atom. Over all the modes, most of which carry little heat, the phonons' widths are on average 5.3% of their frequencies, and would be 3.1% without four-phonon scattering. Four-phonon collisions make 34% of the scattering of those that carry the heat.", "Half of the heat is carried by phonons below 24 cm⁻¹, and nine tenths below 95, in a spectrum that reaches 270 and whose widest gap runs from 117 to 158. Half is carried by free paths of over 5.4 nm, in modes that hold 2.2% of the heat capacity. Half is carried by phonons that are faster than 1.2 km/s, and half by those that live longer than 4.2 ps. These medians follow whichever modes still carry the heat, so more scattering can raise them.", "By frequency, in steps of 25 cm⁻¹ from zero, the shares of the heat are 51, 23, 9, 8, 1, 0, 1, 2 and 1%, with 4% above 225. By branch, counted from the lowest at each wavevector, the first 6 carry 21, 20, 24, 14, 1 and 2%, and the other 18 together 18%.", "These are the 8 modes with the largest shares of the heat on this mesh of 1,210 wavevectors, each with its number of equivalent wavevectors, its frequency, speed and lifetime, and their joint share: branch 3 at q = (0, 1/5, 0), ×2, 15 cm⁻¹, 2.6 km/s, 27 ps, 2.8%; branch 3 at q = (1/11, 0, 0), ×2, 11 cm⁻¹, 2.4 km/s, 40 ps, 2.6%; branch 3 at q = (1/11, 1/5, 0), ×4, 18 cm⁻¹, 2.4 km/s, 16 ps, 2.1%; branch 3 at q = (1/11, 0, −1/11), ×2, 13 cm⁻¹, 2.4 km/s, 23 ps, 1.6%; branch 3 at q = (1/11, 1/5, −1/11), ×4, 19 cm⁻¹, 2.3 km/s, 12 ps, 1.3%; branch 3 at q = (0, 1/5, 1/11), ×4, 17 cm⁻¹, 2.3 km/s, 10 ps, 1.3%; branch 1 at q = (1/11, 0, 0), ×2, 4 cm⁻¹, 1.0 km/s, 110 ps, 1.2%; branch 2 at q = (0, 1/5, 1/11), ×4, 11 cm⁻¹, 1.4 km/s, 24 ps, 1.0%. The modes nearest Γ also stand for the longer waves that the mesh misses, so their shares, and those of the lowest frequencies, depend on the mesh. The four-phonon rates are sampled at random, so the lifetime and share of a mode that is scattered mostly that way can be far off.", "It would be 47% higher without four-phonon scattering, 1% higher with one isotope of each element, and the same by relaxation times, which treat every collision as resisting the flow. Tunnelling between modes gives 24% of it, or 0.13 W/(m K), which is left out of the shares of the heat above. Our own correction for the longest sound waves, which phono3py's mesh samples poorly, gives 7% of the conductivity. In grains of 100 nm, whose walls scatter every phonon, it is 0.49 W/(m K), or 91% as much. That includes 0.13 W/(m K) of tunnelling, which was calculated again with the walls' scattering added to the modes' widths. Of the heat in those grains, tunnelling aside, half is carried below 27 cm⁻¹ and nine tenths below 110, and the lowest three branches carry 61%. Tunnelling isn't calculated again for the mean values without four-phonon scattering and with one isotope of each element, but is held at 0.13 W/(m K).", "By the fitted force constants, the lowest optical mode at Γ is 32 cm⁻¹, with 52% of its kinetic energy on Cl (25% on Cl3 and 15% on Cl1), 34% on Bi and 14% on Lu; and the lowest mode of the waves that double the cell, at the zone-boundary point q = (1, 0, 0) ≡ (0, 1, 0), is 11 cm⁻¹, moving the atoms mostly along a, with 44% of its kinetic energy on Cl (25% on Cl3 and 16% on Cl2), 29% on Bi and 27% on Lu. Under 40 cm⁻¹ the fit can be off by tens of cm⁻¹, and can hide a weak instability. A mode can be low because its atoms are heavy, so these shares needn't show which atom is held most loosely.", "At 300 K its phonons are strongly damped. Heat then also shifts their frequencies, which is left out, and can change the value by a third or more.", "In its harmonic spectrum, by frozen waves, a mode at Γ or on the zone's boundary is too soft, beside the calculation's noise, to be sure of its frequency or that it's real."]}, "run_times": {"this_property": ["Drawing of randomly displaced supercells: 1 s on 4 vCPUs (AMD EPYC).", "r²SCAN+rVV10 single point, 76 runs: from 5 s (40 atoms, 4 k-points) to 24 s (32 atoms, 2×2×2 k-mesh) on 16 vCPUs, summing to 13 min.", "r²SCAN+rVV10 single point, 106 runs: from 10 s (24 atoms, 4 k-points) to 31 s (32 atoms, 4 k-points) on 4 vCPUs (Intel Xeon), summing to 37 min.", "r²SCAN DFPT permittivity and Born charges with their ground state (8 atoms, 36 k-points, further k-points of its own for the field's response): 13 s on 16 vCPUs (Intel Xeon).", "phono3py and FourPhonon, phonon Boltzmann transport with three-phonon scattering and randomly sampled four-phonon processes, after a fit of force constants to given forces (8 atoms, 1,210 three-phonon q-points): 6.7 min on 16 vCPUs (AMD EPYC).", "Together these used 7.9 vCPU-hours."]}}